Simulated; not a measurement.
{"material": "amorphous La₀.₉Zr₀.₁O₁.₅₅ on In₂AsP", "family": "amorphous insulators on silicon, germanium and other cubic channels", "design": {"channel": "In2AsP", "host": "La", "guest": "Zr", "share": 0.1, "nitrogen": 0}, "what": "one cell of amorphous La₀.₉Zr₀.₁O₁.₅₅", "formula": "La32Zr4O56", "method": "Quenched from the melt with the learned potential PET-MAD, which also gave the vibrations, and relaxed with its cell in r²SCAN (our DFT code). The gap with vibrations is from one snapshot, so its difference from the gap at rest is noisy. A gap is at Γ. It passes over one filled level for every 20 anions, and up to as many empty ones that are spread over fewer than ten atoms. The optical permittivity is from r²SCAN in VASP.", "check_against_measurements": {"summary": "This method failed its check, against internal photoemission from one group on 12 channels and photoemission from seven groups on silicon. Between channels, a change in the insulator's conduction edge over the channel's valence edge was 0.68 eV off (root mean square), where 0.5 was allowed and predicting no change gives 0.70. A change of insulator was 0.69 eV off for electrons, against 0.64, and 0.87 for holes, against 0.92. Without silica, both were about twice as far off as predicting no change. Against internal photoemission, the conduction edges of insulators other than silica lay 0.5 eV too low on silicon, on average, and 0.5 eV too high on germanium. Barriers for holes were 0.7 eV too high on average, and Al₂O₃'s and HfO₂'s on silicon 0.9 to 2.3 eV too high. Nine of the alloy channels weren't compared, SiGe among them. The channel's gap, which the barrier for electrons subtracts, is unchecked, as are the density, the permittivity and the bonds.", "properties": {}}, "caveats": ["By our own rule, a cell is partly crystallised if its cations' strongest Bragg peak is over half a perfect crystal's. Glassy ones have 0.15 to 0.4 of it, and some lie between.", "The hybrid's gaps of these glasses can miss those of real films by about 2 eV either way. Silica's is 9.9 eV against a measured 8.9 (Afanas'ev and Stesmans, 2000)."], "quench_ps": 13.8, "partly_crystallised": true, "density_g_cm3": 6.231, "optical_permittivity_zz": 4.333, "gap_ev": {"r2scan": 3.941, "hse06": 4.937, "dielectric_dependent_pbe0": 5.512, "dielectric_dependent_pbe0_with_vibrations": 5.171}, "cations": {"La": {"anions_around": 6.844, "median_bond_angstrom": 2.481}, "Zr": {"anions_around": 5.25, "median_bond_angstrom": 2.075}}, "largest_force_left_ev_angstrom": 0.025, "structure_from_learned_potential": {"lattice_angstrom": [[11.449, 0.0, 0.0], [0.0, 11.449, 0.0], [0.0, 0.0, 11.449]], "sites_fractional": [["La", 0.2038, 0.6957, 0.9896], ["O", 0.4032, 0.7262, 0.0618], ["O", 0.0528, 0.4785, 0.3591], ["La", 0.4499, 0.3591, 0.9318], ["La", 0.6196, 0.1059, 0.9231], ["O", 0.1219, 0.6127, 0.5812], ["La", 0.0669, 0.1477, 0.6351], ["O", 0.5537, 0.5374, 0.408], ["O", 0.2026, 0.9132, 0.0321], ["O", 0.5692, 0.3035, 0.1953], ["O", 0.6548, 0.9573, 0.7593], ["La", 0.139, 0.7675, 0.7017], ["O", 0.457, 0.014, 0.5573], ["O", 0.8845, 0.0212, 0.6036], ["La", 0.7237, 0.4288, 0.0908], ["La", 0.536, 0.9429, 0.3677], ["O", 0.7787, 0.1718, 0.7841], ["La", 0.236, 0.4046, 0.4123], ["La", 0.7023, 0.8004, 0.0931], ["O", 0.8041, 0.4401, 0.3582], ["O", 0.0694, 0.6099, 0.8445], ["La", 0.1728, 0.3933, 0.0893], ["O", 0.7613, 0.6257, 0.1777], ["O", 0.7213, 0.7193, 0.8956], ["O", 0.5326, 0.7242, 0.6993], ["O", 0.3354, 0.4164, 0.2185], ["O", 0.3099, 0.8966, 0.3601], ["La", 0.7047, 0.3858, 0.7497], ["La", 0.2184, 0.1118, 0.9115], ["La", 0.3994, 0.2294, 0.6185], ["La", 0.6248, 0.3427, 0.3972], ["Zr", 0.2791, 0.9551, 0.5292], ["O", 0.2134, 0.1204, 0.4877], ["O", 0.4393, 0.9916, 0.9314], ["La", 0.9688, 0.6057, 0.2141], ["O", 0.9506, 0.7331, 0.0311], ["O", 0.0274, 0.0817, 0.8308], ["La", 0.7214, 0.7539, 0.6689], ["La", 0.3952, 0.9224, 0.108], ["La", 0.1662, 0.4326, 0.7574], ["O", 0.3202, 0.4244, 0.6062], ["O", 0.9593, 0.4165, 0.1232], ["O", 0.4877, 0.199, 0.7976], ["La", 0.4252, 0.597, 0.5735], ["O", 0.1576, 0.2665, 0.2741], ["O", 0.6821, 0.1013, 0.371], ["O", 0.0686, 0.1275, 0.0768], ["O", 0.8189, 0.0182, 0.0099], ["O", 0.6087, 0.9984, 0.1426], ["La", 0.1714, 0.0682, 0.2855], ["La", 0.0017, 0.9339, 0.0974], ["Zr", 0.898, 0.6456, 0.8871], ["O", 0.5647, 0.7707, 0.2604], ["O", 0.2456, 0.9782, 0.709], ["O", 0.2307, 0.2306, 0.7368], ["O", 0.3189, 0.593, 0.395], ["O", 0.8057, 0.2303, 0.1486], ["La", 0.6909, 0.0868, 0.6013], ["La", 0.7093, 0.6575, 0.3745], ["La", 0.8667, 0.9693, 0.8096], ["La", 0.9453, 0.5202, 0.5287], ["O", 0.6547, 0.3107, 0.9428], ["O", 0.4201, 0.2807, 0.4006], ["O", 0.9348, 0.0866, 0.3045], ["O", 0.1057, 0.8881, 0.5209], ["O", 0.0278, 0.3461, 0.6124], ["O", 0.2913, 0.4957, 0.936], ["O", 0.5447, 0.5185, 0.0487], ["O", 0.3282, 0.2389, 0.0508], ["O", 0.0974, 0.3177, 0.9142], ["O", 0.8161, 0.8966, 0.2272], ["La", 0.4359, 0.9009, 0.7498], ["La", 0.1737, 0.7283, 0.3927], ["La", 0.434, 0.593, 0.2189], ["Zr", 0.7608, 0.0721, 0.2121], ["O", 0.0682, 0.8697, 0.2729], ["O", 0.3161, 0.7813, 0.573], ["O", 0.3157, 0.7378, 0.8197], ["O", 0.9182, 0.7708, 0.7531], ["O", 0.6937, 0.8496, 0.4824], ["O", 0.6216, 0.277, 0.5865], ["La", 0.9275, 0.2315, 0.9642], ["La", 0.4984, 0.6428, 0.8907], ["O", 0.8336, 0.4826, 0.8961], ["La", 0.9137, 0.908, 0.4207], ["O", 0.1702, 0.6089, 0.1666], ["La", 0.9487, 0.2991, 0.2902], ["Zr", 0.4078, 0.2531, 0.2213], ["O", 0.9194, 0.6948, 0.4042], ["O", 0.5252, 0.4779, 0.7752], ["O", 0.7589, 0.5624, 0.6151], ["O", 0.3755, 0.081, 0.2411]]}, "structure_after_r2scan": {"lattice_angstrom": [[12.166, -0.1, -0.119], [-0.1, 10.811, -0.304], [-0.119, -0.304, 11.572]], "sites_fractional": [["La", 0.1945, 0.7196, 0.0088], ["O", 0.3724, 0.7363, 0.0811], ["O", 0.0363, 0.4724, 0.353], ["La", 0.4445, 0.3268, 0.9492], ["La", 0.6611, 0.0882, 0.9292], ["O", 0.1139, 0.64, 0.5534], ["La", 0.0613, 0.159, 0.631], ["O", 0.5585, 0.5728, 0.4058], ["O", 0.2155, 0.9454, 0.0443], ["O", 0.5604, 0.3226, 0.2192], ["O", 0.6616, 0.9524, 0.739], ["La", 0.1525, 0.7823, 0.7019], ["O", 0.4455, 0.0322, 0.5728], ["O", 0.8941, 0.0549, 0.5871], ["La", 0.7045, 0.4131, 0.1186], ["La", 0.4915, 0.9629, 0.3742], ["O", 0.7941, 0.1752, 0.7953], ["La", 0.2058, 0.3988, 0.4368], ["La", 0.7046, 0.7807, 0.0422], ["O", 0.79, 0.4045, 0.3228], ["O", 0.0903, 0.627, 0.8377], ["La", 0.1783, 0.392, 0.1027], ["O", 0.7589, 0.6222, 0.1633], ["O", 0.7477, 0.652, 0.8646], ["O", 0.5235, 0.7109, 0.6987], ["O", 0.329, 0.4207, 0.2271], ["O", 0.29, 0.926, 0.3762], ["La", 0.7014, 0.3941, 0.7662], ["La", 0.2136, 0.1126, 0.9069], ["La", 0.4173, 0.2682, 0.6325], ["La", 0.6371, 0.3754, 0.4294], ["Zr", 0.2721, 0.9917, 0.5463], ["O", 0.234, 0.1729, 0.5373], ["O", 0.5447, 0.8255, 0.9356], ["La", 0.9573, 0.6098, 0.2035], ["O", 0.9547, 0.7276, 0.0174], ["O", 0.0302, 0.071, 0.8194], ["La", 0.7058, 0.7248, 0.6728], ["La", 0.4322, 0.9401, 0.0649], ["La", 0.1907, 0.4424, 0.7795], ["O", 0.3099, 0.4508, 0.6149], ["O", 0.9474, 0.4128, 0.1033], ["O", 0.4604, 0.0758, 0.9049], ["La", 0.4147, 0.6142, 0.5512], ["O", 0.158, 0.2508, 0.2898], ["O", 0.6468, 0.1076, 0.3771], ["O", 0.0397, 0.1438, 0.0939], ["O", 0.8154, 0.948, 0.9612], ["O", 0.6186, 0.0029, 0.1149], ["La", 0.1986, 0.053, 0.2308], ["La", 0.96, 0.9498, 0.1011], ["Zr", 0.9203, 0.6302, 0.8641], ["O", 0.548, 0.7963, 0.2638], ["O", 0.2501, 0.9941, 0.7252], ["O", 0.3114, 0.2655, 0.7995], ["O", 0.3097, 0.6071, 0.3856], ["O", 0.7904, 0.1908, 0.1204], ["La", 0.6989, 0.0762, 0.5859], ["La", 0.7041, 0.7041, 0.3492], ["La", 0.8779, 0.9602, 0.7744], ["La", 0.9447, 0.5334, 0.5243], ["O", 0.6437, 0.3044, 0.944], ["O", 0.4265, 0.3043, 0.4223], ["O", 0.8903, 0.0916, 0.3178], ["O", 0.1051, 0.9319, 0.5322], ["O", 0.0595, 0.3621, 0.5908], ["O", 0.292, 0.497, 0.9564], ["O", 0.5376, 0.5258, 0.0545], ["O", 0.3125, 0.2223, 0.0781], ["O", 0.1118, 0.3088, 0.9068], ["O", 0.7976, 0.8897, 0.2194], ["La", 0.4466, 0.9072, 0.7525], ["La", 0.1723, 0.7401, 0.3864], ["La", 0.4346, 0.605, 0.2195], ["Zr", 0.7341, 0.0678, 0.2325], ["O", 0.0591, 0.8797, 0.2616], ["O", 0.3129, 0.8009, 0.5781], ["O", 0.3089, 0.7518, 0.8291], ["O", 0.9173, 0.7423, 0.7239], ["O", 0.7225, 0.8594, 0.5002], ["O", 0.621, 0.272, 0.6082], ["La", 0.9324, 0.26, 0.9413], ["La", 0.4589, 0.6291, 0.8941], ["O", 0.8916, 0.4479, 0.8398], ["La", 0.9256, 0.9156, 0.4209], ["O", 0.1481, 0.6097, 0.1659], ["La", 0.9535, 0.2815, 0.2613], ["Zr", 0.4115, 0.2676, 0.2507], ["O", 0.9056, 0.6954, 0.3936], ["O", 0.5076, 0.4296, 0.7833], ["O", 0.7477, 0.5243, 0.59], ["O", 0.4015, 0.0759, 0.2404]]}, "run_times": ["r²SCAN and HSE06 on the channel's crystal in our DFT code (8 atoms): 118 s on 16 vCPUs (AMD EPYC).", "melt, quench and vibrations of the glass with PET-MAD, 6 runs (92 atoms): 1,346 to 2,226 s each on 4 vCPUs (AMD EPYC).", "r²SCAN relaxation of the glass in our DFT code, 6 runs (92 atoms): 296 to 988 s each on 16 vCPUs (AMD EPYC, Intel Xeon).", "levels of the glass in our DFT code, once with HSE06 and twice with dielectric-dependent PBE0, 6 runs (92 atoms): 270 to 587 s each on 16 vCPUs (AMD EPYC, Intel Xeon).", "melt and quench of the insulator on the channel with PET-MAD, 10 runs (230 atoms): 666 to 1,127 s each on 16 vCPUs (AMD EPYC, Intel Xeon).", "r²SCAN relaxation of the stack in our DFT code, 10 runs (230 atoms): 322 to 1,044 s each on 16 vCPUs (AMD EPYC, Intel Xeon)."]}